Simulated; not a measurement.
{"formula": "Y8PTe4S3", "space_group": "R-3m", "property": "electric field gradients and quadrupole couplings", "method": {"name": "r²SCAN+rVV10", "program": "dft", "known_error": "In our tests on 74 crystals, 83 quadrupole couplings of various elements lay typically 10% from the measured ones, and within 25% four times in five, though small ones can be far off."}, "notes": ["The gradients are for atoms at rest. Vzz is the tensor's principal value of largest size. A coupling is the size of eQVzz/h, for the isotope's tabulated quadrupole moment Q (Stone, IAEA, INDC(NDS)-0833, 2021). A site's number counts its element's sites in the structure's order.", "Spin–orbit coupling is left out, which can move the gradients at and beside Te. In our tests it moved some heavy elements' by next to nothing, and Bi's in Bi₂Se₃ by over half."], "caution": "Some of these results are doubtful; see the notes after them.", "values": {"sites": {"Y1": {"Vzz_1e21_V_per_m2": 0.18, "asymmetry": 0.0}, "Y2": {"Vzz_1e21_V_per_m2": -2.9, "asymmetry": 0.06}, "P": {"Vzz_1e21_V_per_m2": null}, "Te1": {"Vzz_1e21_V_per_m2": 7.71, "asymmetry": 0.0}, "Te2": {"Vzz_1e21_V_per_m2": 7.21, "asymmetry": 0.11}, "S": {"Vzz_1e21_V_per_m2": 0.57, "asymmetry": 0.72, "Vzz_axis": "at 27° to its shortest bond (to Y)", "isotope": "33S", "quadrupole_coupling_size_MHz": 0.954, "highest_NQR_line_MHz": 0.517}}}, "structure": {"cell": {"a": 8.146, "c": 20.88}, "sites": [["Y", "6c", 0, 0, 0.2652], ["Y", "18h", 0.1654, 0.8346, 0.0684], ["P", "3a", 0, 0, 0], ["Te", "3b", 0, 0, 0.5], ["Te", "9d", 0.5, 0, 0.5], ["S", "9e", 0.5, 0, 0]], "relaxed_in": "r²SCAN+rVV10", "starting_structure": "a calculated one from the Alexandria database"}, "ground_state": {"method": "r²SCAN+rVV10", "program": "dft", "energy_above_hull_meV_per_atom": 23, "magnetic_order": "none"}, "notes_on_the_results": {"notes": ["In 10²¹ V/m², Vzz comes out as −0.13 (asymmetry 0.00) at P. That isn't given as a value, since it changes much with the k-points.", "At S, a coarser mesh of k-points changes the gradient by 10%.", "By Löwdin's projections, S's p orbital along the axis of Vzz holds 1.55 electrons, and the two across it 1.57 each on average. These counts move charge from anions to cations, so they compare only between sites with like neighbours, and to about 0.03 electron. In our tests an imbalance of under 0.2 electron followed the gradient poorly.", "At Y1, Y2, Te1 and Te2, a coarser mesh of k-points may change the gradient by up to a quarter, or by 0.04 × 10²¹ V/m² where it is small."]}, "run_times": {"this_property": ["r²SCAN+rVV10 single point with electric field gradients, 2 runs (16 atoms): 15 s (6×6×6 k-mesh) and 19 s (8×8×8 k-mesh) on 16 vCPUs (AMD EPYC).", "r²SCAN+rVV10 single point (16 atoms, 8×8×8 k-mesh): 29 s on 16 vCPUs (AMD EPYC).", "Together these used 17 vCPU-minutes."]}}